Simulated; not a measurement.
{"series": "Hf in the voids of amorphous equal alloys of Zr", "what_changes": "the other metal", "about": "These values are gathered from the members' own records, and the series may have further members that aren't given here. A pair of members is compared in the methods that have both. The methods disagree on it if two put it in opposite orders, each by more than any stated margin, and it's otherwise too close to tell if one is within that margin. Signs are counted likewise. A percentage is null where the mean size is within the margin. Agreement between methods doesn't show that they're right.", "quantities": [{"quantity": "the mean solution energy of an extra atom that was put into a void, against its element, in eV", "methods_and_checks": ["Plane-wave PAW DFT, on paths that a learned potential proposed, in cells of 100 to 120 atoms that learned potentials quenched. The other methods are single points on them, and PBEsol's and RPBE's are scaled to their own volumes. This missed its check. In 16 scored cases in glasses of metals alone, the main method's mean barrier was on average 48% from the measured activation energy of diffusion (Hahn et al., 1987; Dörner and Mehrer, 1991; Sharma et al., 1994; Faupel et al., 2003; Rigoni et al., 2024), and too low in all, where our mark was 20%. So these single hops' barriers and rates shouldn't be taken for those of long-range diffusion. Changes between guests in one glass were off by a mean of 0.18 eV, or 65% of their measured size, and 8 of the 8 over 0.3 eV had the right sign. Ag's mean barrier in CuZr was 32% over a doubtful measurement that we had set aside beforehand. No solution energy was checked. Sites differ, so in nitrides and carbides a case's mean solution energy has a standard error of about 0.24 eV (34% of its typical size), and its mean barrier one of 0.23 eV (18%). In other hosts those are 0.16 eV (26%) and 0.18 eV (16%)."], "members": [{"member": "amorphous Co₅₀Zr₅₀"}, {"member": "amorphous Ni₅₀Zr₅₀", "note": "In 5 of 6 places it took a host atom's site. Its record has doubts on 1 of 6 places.", "r²SCAN": 0.27, "PBEsol": 0.27, "RPBE": 0.31}, {"member": "amorphous Cu₅₀Zr₅₀", "note": "In 5 of 6 places it took a host atom's site. Its record has doubts on 1 of 6 places.", "r²SCAN": 0.79, "PBEsol": 0.77, "RPBE": 0.74}, {"member": "amorphous Ru₅₀Zr₅₀", "note": "In 2 of 6 places it took a host atom's site.", "r²SCAN": -0.33, "PBEsol": -0.41, "RPBE": -0.3}]}, {"quantity": "the mean barrier of the lowest single hop that was found from where it came to rest, in eV", "methods_and_checks": ["Plane-wave PAW DFT, on paths that a learned potential proposed, in cells of 100 to 120 atoms that learned potentials quenched. The other methods are single points on them, and PBEsol's and RPBE's are scaled to their own volumes. This missed its check. In 16 scored cases in glasses of metals alone, the main method's mean barrier was on average 48% from the measured activation energy of diffusion (Hahn et al., 1987; Dörner and Mehrer, 1991; Sharma et al., 1994; Faupel et al., 2003; Rigoni et al., 2024), and too low in all, where our mark was 20%. So these single hops' barriers and rates shouldn't be taken for those of long-range diffusion. Changes between guests in one glass were off by a mean of 0.18 eV, or 65% of their measured size, and 8 of the 8 over 0.3 eV had the right sign. Ag's mean barrier in CuZr was 32% over a doubtful measurement that we had set aside beforehand. No solution energy was checked. Sites differ, so in nitrides and carbides a case's mean solution energy has a standard error of about 0.24 eV (34% of its typical size), and its mean barrier one of 0.23 eV (18%). In other hosts those are 0.16 eV (26%) and 0.18 eV (16%)."], "members": [{"member": "amorphous Co₅₀Zr₅₀"}, {"member": "amorphous Ni₅₀Zr₅₀", "note": "In 5 of 6 places it took a host atom's site. Its record has doubts on 1 of 6 places.", "r²SCAN": 1.13, "PBEsol": 1.11, "RPBE": 1.02}, {"member": "amorphous Cu₅₀Zr₅₀", "note": "In 5 of 6 places it took a host atom's site. Its record has doubts on 1 of 6 places.", "r²SCAN": 0.98, "PBEsol": 0.92, "RPBE": 0.92}, {"member": "amorphous Ru₅₀Zr₅₀", "note": "In 2 of 6 places it took a host atom's site.", "r²SCAN": 1.33, "PBEsol": 1.39, "RPBE": 1.28}]}, {"quantity": "the mean energy at that hop's top, against the guest's element, in eV", "methods_and_checks": ["Plane-wave PAW DFT, on paths that a learned potential proposed, in cells of 100 to 120 atoms that learned potentials quenched. The other methods are single points on them, and PBEsol's and RPBE's are scaled to their own volumes. This missed its check. In 16 scored cases in glasses of metals alone, the main method's mean barrier was on average 48% from the measured activation energy of diffusion (Hahn et al., 1987; Dörner and Mehrer, 1991; Sharma et al., 1994; Faupel et al., 2003; Rigoni et al., 2024), and too low in all, where our mark was 20%. So these single hops' barriers and rates shouldn't be taken for those of long-range diffusion. Changes between guests in one glass were off by a mean of 0.18 eV, or 65% of their measured size, and 8 of the 8 over 0.3 eV had the right sign. Ag's mean barrier in CuZr was 32% over a doubtful measurement that we had set aside beforehand. No solution energy was checked. Sites differ, so in nitrides and carbides a case's mean solution energy has a standard error of about 0.24 eV (34% of its typical size), and its mean barrier one of 0.23 eV (18%). In other hosts those are 0.16 eV (26%) and 0.18 eV (16%)."], "members": [{"member": "amorphous Co₅₀Zr₅₀"}, {"member": "amorphous Ni₅₀Zr₅₀", "note": "In 5 of 6 places it took a host atom's site. Its record has doubts on 1 of 6 places.", "r²SCAN": 1.4, "PBEsol": 1.38, "RPBE": 1.32}, {"member": "amorphous Cu₅₀Zr₅₀", "note": "In 5 of 6 places it took a host atom's site. Its record has doubts on 1 of 6 places.", "r²SCAN": 1.77, "PBEsol": 1.7, "RPBE": 1.66}, {"member": "amorphous Ru₅₀Zr₅₀", "note": "In 2 of 6 places it took a host atom's site.", "r²SCAN": 1.01, "PBEsol": 0.98, "RPBE": 0.99}]}]}